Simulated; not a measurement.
{"formula": "Na4SnTe4", "space_group": "P2_12_12_1", "property": "effective masses", "method": {"name": "r²SCAN+rVV10 without spin–orbit coupling or phonons, as the bare bands' conductivity masses, averaged over each edge's carriers at 300 K", "program": "The DFT code and BoltzTraP2 26.3.1", "known_error": "In our tests against HSE06 with spin–orbit coupling, r²SCAN's mean masses were 8% off for the electrons of 12 semiconductors and 13% off for the holes of nine, which were mostly too light."}, "notes": ["A carrier's mass is the harmonic mean over directions.", "The distance to the next band is the least at one k-point, among the states within 0.1 eV of the edge.", "Spin–orbit coupling on its heavy atoms can change the masses markedly.", "The remaining notes are on the crystal's structure and ground state.", "The gap in r²SCAN+rVV10 is typically 20 to 30% too narrow, by our tests."], "structure": {"cell": {"a": 8.535, "b": 8.765, "c": 15.194}, "sites": [["Na", "4a", 0.0179, 0.0374, 0.0839], ["Na", "4a", 0.1236, 0.6396, 0.87], ["Na", "4a", 0.1296, 0.7643, 0.6346], ["Na", "4a", 0.1688, 0.6286, 0.132], ["Sn", "4a", 0.2188, 0.9305, 0.3733], ["Te", "4a", 0.02, 0.3436, 0.2381], ["Te", "4a", 0.0165, 0.9578, 0.7905], ["Te", "4a", 0.1454, 0.161, 0.4908], ["Te", "4a", 0.1855, 0.3212, 0.968]], "relaxed_in": "r²SCAN+rVV10", "starting_structure": "a measured one from the Crystallography Open Database"}, "values": {"electron_mass_mₑ": 1.0, "electron_masses_by_direction_mₑ": {"along b": 0.76, "along a": 1.1, "along c": 1.3}, "electron_density_of_states_mass_mₑ": 0.99, "effective_density_of_conduction_states_at_300_K_per_cm3": 2.5e+19, "conduction_bottom_at": "Γ", "distance_to_the_next_conduction_band_eV": 0.05, "hole_mass_mₑ": 1.3, "hole_masses_by_direction_mₑ": {"along b": 0.52, "along a": 6.1, "along c": 6.3}, "hole_density_of_states_mass_mₑ": 2.3, "effective_density_of_valence_states_at_300_K_per_cm3": 8.7e+19, "valence_top_at": "Γ", "distance_to_the_next_valence_band_eV": 0.0}, "ground_state": {"method": "r²SCAN+rVV10", "program": "dft", "energy_above_hull_meV_per_atom": 0, "magnetic_order": "none"}, "run_times": {"this_property": ["r²SCAN+rVV10 single point with band energies, 6 runs (36 atoms, 8 k-points): from 14 s (bands at 16 k-points) to 7.2 min (bands at 320 k-points) on 16 vCPUs, summing to 20 min.", "BoltzTraP2, band interpolation and Boltzmann transport (36 atoms, 14 bands, 379 irreducible k-points): 7 s on 4 vCPUs (AMD EPYC).", "Together these used 5.2 vCPU-hours."]}}